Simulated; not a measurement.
{"formula": "SrAu4Bi", "space_group": "F-43m", "property": "Mössbauer parameters", "of": {"nucleus": "197Au"}, "method": {"name": "r²SCAN", "program": "dft", "known_error": "Those of linear gold(I) were 11 to 38% too small, and those of square-planar gold(III) up to 1.9 mm/s off, most of all where the measured one is near zero."}, "notes": ["Spin–orbit coupling is left out, which can move the gradients at and beside Au and Bi. In our tests it moved some heavy elements' by next to nothing, and Bi's in Bi₂Se₃ by over half."], "structure": {"cell": {"a": 8.089}, "sites": [["Sr", "4a", 0, 0, 0], ["Au", "16e", 0.6253, 0.6253, 0.6253], ["Bi", "4c", 0.25, 0.25, 0.25]], "relaxed_in": "r²SCAN", "starting_structure": "a calculated one, made by putting other elements into a structure from the Materials Project or the Crystallography Open Database and relaxing it with the learned potential PET-OMat"}, "values": {"sites": {"Au": {"isomer_shift_mm_per_s": null, "quadrupole_splitting_mm_per_s": -2.45, "Vzz_1e21_V_per_m2": -23.1, "asymmetry": 0, "Vzz_axis": "along ⟨111⟩"}}}, "ground_state": {"method": "r²SCAN", "program": "dft", "energy_above_hull_meV_per_atom": 28, "magnetic_order": "none"}, "notes_on_the_results": {"notes": ["The parameters are for atoms at rest. Velocities are for the γ ray of 77.3 keV. The splitting has the sign of eQVzz, for the ground level's tabulated quadrupole moment Q of +547 mb (Stone, IAEA, INDC(NDS)-0833, 2021).", "At Au the isomer shift comes out as +1.09 mm/s.", "By Löwdin's projections in the DFT code, Au's d orbitals hold 9.73 electrons, and dxy + dx²−y² − (dxz + dyz)/2 − dz² is +0.02, with z along the axis of Vzz. These counts move charge from anions to cations, so they compare only between sites with like neighbours, and to about 0.03 electron. A positive imbalance makes Vzz more positive, but uneven p orbitals, which aren't counted, often outweigh it.", "The isomer shift is against a source in Pt, from the density at the nucleus by a straight line that is fitted to the measured shifts of 12 sites. It misses those by nearly a fifth of their range, so the shift isn't given as a value.", "The remaining notes are on the crystal's structure and ground state.", "Spin–orbit coupling takes the ground state's density of states at the Fermi level from 0.35 to 0.48 per eV per atom."]}, "run_times": {"this_property": ["r²SCAN single point with electric field gradients (6 atoms, 14×14×14 k-mesh): 53 s on 4 vCPUs (Intel Xeon).", "r²SCAN single point with electric field gradients on a coarser k-mesh as a check (6 atoms, 11×11×11 k-mesh): 22 s on 4 vCPUs (Intel Xeon).", "r²SCAN single point (6 atoms, 9×9×9 k-mesh): 12 s on 4 vCPUs (AMD EPYC).", "Together these used 5.8 vCPU-minutes."]}}